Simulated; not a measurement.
{"material": "amorphous Al₂Mg₂O₅ on InSb", "family": "amorphous insulators on silicon, germanium and other cubic channels", "design": {"channel": "InSb", "host": "Mg", "guest": "Al", "share": 0.5, "nitrogen": 0}, "what": "one cell of amorphous Al₂Mg₂O₅", "formula": "Al28Mg28O70", "method": "Quenched from the melt with the learned potential PET-MAD, which also gave the vibrations, and relaxed with its cell in r²SCAN (our DFT code). The gap with vibrations is from one snapshot, so its difference from the gap at rest is noisy. A gap is at Γ. It passes over one filled level for every 20 anions, and up to as many empty ones that are spread over fewer than ten atoms. The optical permittivity is from r²SCAN in VASP.", "check_against_measurements": {"summary": "This method failed its check, against internal photoemission from one group on 12 channels and photoemission from seven groups on silicon. Between channels, a change in the insulator's conduction edge over the channel's valence edge was 0.68 eV off (root mean square), where 0.5 was allowed and predicting no change gives 0.70. A change of insulator was 0.69 eV off for electrons, against 0.64, and 0.87 for holes, against 0.92. Without silica, both were about twice as far off as predicting no change. Against internal photoemission, the conduction edges of insulators other than silica lay 0.5 eV too low on silicon, on average, and 0.5 eV too high on germanium. Barriers for holes were 0.7 eV too high on average, and Al₂O₃'s and HfO₂'s on silicon 0.9 to 2.3 eV too high. Nine of the alloy channels weren't compared, SiGe among them. The channel's gap, which the barrier for electrons subtracts, is unchecked, as are the density, the permittivity and the bonds.", "properties": {}}, "caveats": ["By our own rule, a cell is partly crystallised if its cations' strongest Bragg peak is over half a perfect crystal's. Glassy ones have 0.15 to 0.4 of it, and some lie between.", "The hybrid's gaps of these glasses can miss those of real films by about 2 eV either way. Silica's is 9.9 eV against a measured 8.9 (Afanas'ev and Stesmans, 2000)."], "quench_ps": 14.7, "partly_crystallised": false, "density_g_cm3": 3.012, "optical_permittivity_zz": 2.799, "gap_ev": {"r2scan": 3.921, "hse06": 4.952, "dielectric_dependent_pbe0": 6.742, "dielectric_dependent_pbe0_with_vibrations": 6.346}, "cations": {"Al": {"anions_around": 4.321, "median_bond_angstrom": 1.785}, "Mg": {"anions_around": 4.857, "median_bond_angstrom": 2.042}}, "largest_force_left_ev_angstrom": 0.015, "structure_from_learned_potential": {"lattice_angstrom": [[11.236, 0.0, 0.0], [0.0, 11.236, 0.0], [0.0, 0.0, 11.236]], "sites_fractional": [["Mg", 0.6018, 0.2035, 0.2902], ["O", 0.4278, 0.2118, 0.2587], ["Mg", 0.2147, 0.2268, 0.0839], ["O", 0.4076, 0.5117, 0.82], ["Al", 0.7821, 0.9725, 0.8637], ["Mg", 0.4332, 0.3884, 0.251], ["Mg", 0.839, 0.0303, 0.1591], ["Al", 0.3793, 0.0652, 0.2339], ["Al", 0.3512, 0.51, 0.4864], ["O", 0.2501, 0.6328, 0.4792], ["O", 0.8461, 0.5765, 0.3448], ["O", 0.3443, 0.8694, 0.588], ["Mg", 0.5915, 0.5885, 0.1373], ["Al", 0.7568, 0.8139, 0.0446], ["O", 0.0452, 0.1755, 0.1051], ["Al", 0.8167, 0.3974, 0.8796], ["O", 0.4848, 0.2715, 0.7663], ["Mg", 0.5516, 0.8288, 0.2016], ["O", 0.2263, 0.6667, 0.2192], ["Al", 0.3705, 0.1889, 0.8444], ["O", 0.7681, 0.702, 0.6692], ["O", 0.8416, 0.5568, 0.8793], ["O", 0.3967, 0.8431, 0.9655], ["Al", 0.8501, 0.1577, 0.3876], ["O", 0.3373, 0.4212, 0.6192], ["O", 0.9264, 0.1688, 0.5245], ["Al", 0.2041, 0.3553, 0.6787], ["O", 0.765, 0.1288, 0.8547], ["O", 0.6713, 0.3424, 0.9118], ["O", 0.069, 0.4693, 0.3693], ["O", 0.7949, 0.9553, 0.6955], ["Al", 0.3247, 0.7176, 0.5946], ["Mg", 0.5929, 0.6528, 0.6665], ["O", 0.4407, 0.7903, 0.3625], ["O", 0.6391, 0.6955, 0.2784], ["O", 0.4418, 0.685, 0.1502], ["Al", 0.8493, 0.6948, 0.8025], ["Mg", 0.1692, 0.5224, 0.1145], ["O", 0.5223, 0.042, 0.6075], ["O", 0.3098, 0.0385, 0.8266], ["O", 0.4466, 0.5499, 0.3589], ["O", 0.2413, 0.6989, 0.7289], ["Al", 0.9869, 0.5713, 0.2826], ["O", 0.541, 0.7953, 0.7696], ["Mg", 0.9526, 0.1614, 0.9442], ["Mg", 0.9582, 0.323, 0.14], ["O", 0.6098, 0.4599, 0.6685], ["O", 0.3102, 0.3793, 0.4007], ["Mg", 0.3071, 0.7224, 0.0492], ["O", 0.3177, 0.2768, 0.9617], ["Mg", 0.4356, 0.9403, 0.7251], ["O", 0.6958, 0.2202, 0.667], ["Al", 0.7461, 0.846, 0.5927], ["O", 0.4481, 0.6248, 0.574], ["Al", 0.4663, 0.4147, 0.712], ["Al", 0.1312, 0.7959, 0.2243], ["Mg", 0.2665, 0.9568, 0.9814], ["O", 0.1153, 0.9155, 0.8157], ["O", 0.1556, 0.0637, 0.5853], ["O", 0.2449, 0.2214, 0.7395], ["O", 0.632, 0.7182, 0.0163], ["O", 0.0163, 0.1325, 0.7851], ["O", 0.7423, 0.4637, 0.1188], ["Al", 0.3703, 0.6709, 0.2873], ["Al", 0.8171, 0.6292, 0.5015], ["O", 0.0004, 0.5065, 0.1426], ["O", 0.5183, 0.1272, 0.9175], ["Al", 0.6428, 0.3477, 0.0734], ["Mg", 0.8638, 0.1303, 0.6925], ["O", 0.8284, 0.8162, 0.8948], ["O", 0.7301, 0.8971, 0.1792], ["O", 0.5068, 0.43, 0.0904], ["Mg", 0.0976, 0.0751, 0.2434], ["Mg", 0.0827, 0.6548, 0.4872], ["O", 0.8389, 0.7927, 0.4666], ["Al", 0.1737, 0.3565, 0.3325], ["Al", 0.1598, 0.0747, 0.7494], ["Al", 0.1087, 0.7952, 0.7162], ["O", 0.1395, 0.2039, 0.3692], ["O", 0.1457, 0.8336, 0.0702], ["O", 0.8717, 0.7268, 0.1112], ["O", 0.1497, 0.4707, 0.7681], ["Mg", 0.5994, 0.4309, 0.4589], ["O", 0.1387, 0.9177, 0.3238], ["O", 0.6968, 0.127, 0.4193], ["Al", 0.7365, 0.3705, 0.6393], ["Mg", 0.3709, 0.2119, 0.4318], ["O", 0.8752, 0.2825, 0.292], ["Al", 0.5822, 0.0633, 0.0442], ["Mg", 0.8014, 0.7535, 0.2778], ["O", 0.6498, 0.9378, 0.9601], ["O", 0.8619, 0.3847, 0.729], ["O", 0.8934, 0.9962, 0.9955], ["Mg", 0.9886, 0.517, 0.7315], ["O", 0.6086, 0.3749, 0.2938], ["O", 0.0031, 0.6961, 0.7778], ["O", 0.0228, 0.7213, 0.3174], ["O", 0.7759, 0.3888, 0.4918], ["O", 0.0909, 0.817, 0.5599], ["O", 0.9506, 0.5662, 0.5635], ["O", 0.2529, 0.5737, 0.9764], ["O", 0.9226, 0.0336, 0.3141], ["Al", 0.605, 0.1582, 0.5512], ["Al", 0.542, 0.8096, 0.9225], ["Al", 0.0826, 0.1822, 0.5183], ["O", 0.5177, 0.2759, 0.4988], ["Mg", 0.4743, 0.9277, 0.4808], ["O", 0.2577, 0.062, 0.1357], ["O", 0.0965, 0.3296, 0.57], ["O", 0.6612, 0.1857, 0.1175], ["O", 0.3607, 0.0343, 0.3897], ["O", 0.6099, 0.8217, 0.5188], ["O", 0.219, 0.3736, 0.1827], ["O", 0.6632, 0.5957, 0.4922], ["Al", 0.6263, 0.21, 0.8263], ["Al", 0.2599, 0.5696, 0.819], ["O", 0.913, 0.3305, 0.9753], ["Mg", 0.986, 0.8843, 0.4206], ["Al", 0.5664, 0.697, 0.4206], ["Mg", 0.0083, 0.8637, 0.956], ["Mg", 0.2275, 0.9445, 0.4797], ["Mg", 0.8647, 0.5667, 0.0527], ["Mg", 0.7698, 0.4241, 0.2967], ["Mg", 0.3847, 0.4329, 0.9737], ["Mg", 0.9527, 0.4002, 0.4926], ["O", 0.5, 0.9948, 0.1611]]}, "structure_after_r2scan": {"lattice_angstrom": [[11.409, -0.051, 0.119], [-0.051, 11.115, -0.038], [0.119, -0.038, 11.116]], "sites_fractional": [["Mg", 0.5994, 0.2007, 0.2951], ["O", 0.4286, 0.2101, 0.2599], ["Mg", 0.2187, 0.2268, 0.0854], ["O", 0.4071, 0.517, 0.8208], ["Al", 0.7831, 0.9762, 0.8596], ["Mg", 0.4309, 0.3857, 0.2491], ["Mg", 0.8285, 0.0384, 0.161], ["Al", 0.3776, 0.0633, 0.2346], ["Al", 0.3505, 0.5064, 0.4872], ["O", 0.2483, 0.6262, 0.4887], ["O", 0.8455, 0.5777, 0.3412], ["O", 0.3431, 0.8691, 0.5905], ["Mg", 0.595, 0.5887, 0.1334], ["Al", 0.7575, 0.8196, 0.0404], ["O", 0.0514, 0.1772, 0.0994], ["Al", 0.8129, 0.3951, 0.8818], ["O", 0.4849, 0.2729, 0.7669], ["Mg", 0.5549, 0.8284, 0.201], ["O", 0.2339, 0.67, 0.2225], ["Al", 0.3702, 0.1877, 0.8427], ["O", 0.7677, 0.7032, 0.6666], ["O", 0.8431, 0.5559, 0.8758], ["O", 0.3995, 0.8453, 0.9623], ["Al", 0.8494, 0.1555, 0.3863], ["O", 0.3407, 0.4189, 0.6221], ["O", 0.9251, 0.1807, 0.5217], ["Al", 0.2057, 0.3547, 0.6803], ["O", 0.7635, 0.1329, 0.8537], ["O", 0.6691, 0.3422, 0.9163], ["O", 0.0641, 0.4633, 0.3702], ["O", 0.7949, 0.961, 0.6906], ["Al", 0.326, 0.7156, 0.5977], ["Mg", 0.5926, 0.6527, 0.666], ["O", 0.4436, 0.7878, 0.3641], ["O", 0.6395, 0.694, 0.2773], ["O", 0.4464, 0.6844, 0.1464], ["Al", 0.8503, 0.6953, 0.7979], ["Mg", 0.1717, 0.5241, 0.1205], ["O", 0.5164, 0.0448, 0.6094], ["O", 0.3065, 0.0373, 0.8268], ["O", 0.4428, 0.5422, 0.3549], ["O", 0.2416, 0.7015, 0.7348], ["Al", 0.9868, 0.5681, 0.2855], ["O", 0.5423, 0.7953, 0.767], ["Mg", 0.9559, 0.1621, 0.9432], ["Mg", 0.9622, 0.3226, 0.136], ["O", 0.6091, 0.463, 0.6715], ["O", 0.3058, 0.3722, 0.4065], ["Mg", 0.3133, 0.7232, 0.0501], ["O", 0.32, 0.2782, 0.9614], ["Mg", 0.4332, 0.9387, 0.7304], ["O", 0.6912, 0.2221, 0.6664], ["Al", 0.7461, 0.8488, 0.59], ["O", 0.4502, 0.6266, 0.5696], ["Al", 0.4666, 0.417, 0.7141], ["Al", 0.1354, 0.795, 0.2276], ["Mg", 0.2649, 0.955, 0.9814], ["O", 0.1123, 0.9178, 0.8202], ["O", 0.1518, 0.0633, 0.5841], ["O", 0.2459, 0.2203, 0.7396], ["O", 0.6353, 0.7199, 0.013], ["O", 0.0152, 0.1351, 0.7809], ["O", 0.7443, 0.4687, 0.1147], ["Al", 0.3765, 0.6686, 0.2852], ["Al", 0.8164, 0.6282, 0.5013], ["O", 0.0032, 0.5078, 0.1416], ["O", 0.5159, 0.1229, 0.9148], ["Al", 0.642, 0.3484, 0.0835], ["Mg", 0.8627, 0.142, 0.6939], ["O", 0.8281, 0.8199, 0.8884], ["O", 0.7261, 0.8986, 0.1792], ["O", 0.5072, 0.4312, 0.0901], ["Mg", 0.0941, 0.0733, 0.2402], ["Mg", 0.0833, 0.6508, 0.4905], ["O", 0.8396, 0.7933, 0.4639], ["Al", 0.1732, 0.354, 0.336], ["Al", 0.1576, 0.0751, 0.7498], ["Al", 0.1094, 0.7955, 0.7197], ["O", 0.1309, 0.2023, 0.366], ["O", 0.1462, 0.8324, 0.0721], ["O", 0.8758, 0.7362, 0.1038], ["O", 0.1504, 0.4711, 0.7711], ["Mg", 0.6, 0.4325, 0.4511], ["O", 0.1383, 0.9194, 0.3259], ["O", 0.6983, 0.1231, 0.4201], ["Al", 0.7325, 0.3733, 0.6382], ["Mg", 0.3735, 0.2095, 0.4379], ["O", 0.8676, 0.2735, 0.2795], ["Al", 0.5789, 0.0623, 0.0428], ["Mg", 0.7992, 0.7568, 0.2754], ["O", 0.6508, 0.9392, 0.9578], ["O", 0.8579, 0.3783, 0.7266], ["O", 0.8888, 0.9991, 0.9973], ["Mg", 0.9888, 0.5127, 0.737], ["O", 0.6127, 0.3729, 0.2821], ["O", 0.0031, 0.6945, 0.7777], ["O", 0.0289, 0.7169, 0.3203], ["O", 0.7741, 0.3903, 0.4882], ["O", 0.0926, 0.8155, 0.562], ["O", 0.9465, 0.5641, 0.5654], ["O", 0.2542, 0.5738, 0.9802], ["O", 0.9213, 0.0298, 0.3131], ["Al", 0.6047, 0.1571, 0.5517], ["Al", 0.5447, 0.8102, 0.9212], ["Al", 0.0806, 0.1821, 0.5187], ["O", 0.5234, 0.2741, 0.4902], ["Mg", 0.4728, 0.928, 0.4825], ["O", 0.2584, 0.0609, 0.1374], ["O", 0.0986, 0.3302, 0.5733], ["O", 0.6589, 0.1821, 0.1182], ["O", 0.3596, 0.032, 0.3919], ["O", 0.6125, 0.8277, 0.516], ["O", 0.2243, 0.3757, 0.186], ["O", 0.6633, 0.5972, 0.4908], ["Al", 0.624, 0.2109, 0.8275], ["Al", 0.2599, 0.5702, 0.8223], ["O", 0.913, 0.3316, 0.9729], ["Mg", 0.9878, 0.8822, 0.4231], ["Al", 0.5687, 0.7002, 0.4226], ["Mg", 0.0032, 0.8616, 0.9647], ["Mg", 0.2269, 0.9417, 0.4817], ["Mg", 0.8705, 0.57, 0.0511], ["Mg", 0.7731, 0.4219, 0.2924], ["Mg", 0.3872, 0.4351, 0.9753], ["Mg", 0.95, 0.3931, 0.5021], ["O", 0.4973, 0.9918, 0.1612]]}, "run_times": ["r²SCAN and HSE06 on the channel's crystal in our DFT code (8 atoms): 59 s on 16 vCPUs (AMD EPYC).", "melt, quench and vibrations of the glass with PET-MAD, 6 runs (126 atoms): 1,269 to 2,663 s each on 4 vCPUs (AMD EPYC, Intel Xeon).", "r²SCAN relaxation of the glass in our DFT code, 6 runs (126 atoms): 90 to 244 s each on 16 vCPUs (AMD EPYC, Intel Xeon).", "levels of the glass in our DFT code, once with HSE06 and twice with dielectric-dependent PBE0, 6 runs (126 atoms): 185 to 324 s each on 16 vCPUs (AMD EPYC).", "melt and quench of the insulator on the channel with PET-MAD, 10 runs (325 atoms): 1,461 to 1,950 s each on 16 vCPUs (AMD EPYC, Intel Xeon).", "r²SCAN relaxation of the stack in our DFT code, 10 runs (325 atoms): 533 to 890 s each on 16 vCPUs (AMD EPYC, Intel Xeon)."]}